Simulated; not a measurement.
{"formula": "Ag2MgF4", "space_group": "Cmmm", "property": "spin–orbit splittings at the band edges", "method": {"name": "r²SCAN with spin–orbit coupling", "program": "dft", "known_error": "In our tests on 11 semiconductors with no atom heavier than tellurium, r²SCAN's split-off energies were typically 5% under the measured ones (in Carrier and Wei, arXiv:cond-mat/0403409), while its gaps are usually too narrow, and its spin splittings have had only one test against measurement (Sakano et al., arXiv:1205.3005)."}, "notes": ["The bands, and so the gap, were made self-consistent with spin–orbit coupling, with no atom moved.", "The crystal has an inversion, which with time reversal keeps every level twofold, so no band's spins are split.", "Coordinates of k are in the reciprocal axes of the conventional cell.", "The remaining notes are on the crystal's structure and ground state.", "r²SCAN puts Cu's and Ag's filled d levels too high, so such a compound's gap is typically 1 to 2 eV too narrow, and can close."], "caution": "The crystal's structure or ground state is in some doubt; see the notes after the results.", "structure": {"cell": {"a": 7.576, "b": 9.608, "c": 3.04}, "sites": [["Ag", "4e", 0.25, 0.25, 0], ["Mg", "2c", 0.5, 0, 0.5], ["F", "4g", 0.3277, 0, 0], ["F", "4j", 0, 0.2948, 0.5]], "relaxed_in": "r²SCAN", "starting_structure": "a calculated one, made by putting other elements into a structure from the Materials Project or the Crystallography Open Database and relaxing it with the learned potential PET-OMat"}, "values": {"r²SCAN_gap_without_the_coupling_eV": 1.53, "r²SCAN_gap_with_the_coupling_eV": 1.46, "valence_top_at": "zone-boundary point k = (0, 0, 0.5)", "conduction_bottom_at": "Γ", "valence_spin_splitting_meV": 0, "valence_spin_splitting_coefficient_α_eV_Å": 0, "conduction_spin_splitting_meV": 0, "conduction_spin_splitting_coefficient_α_eV_Å": 0}, "ground_state": {"method": "r²SCAN", "program": "dft", "energy_above_hull_meV_per_atom": 67, "magnetic_order": "none"}, "notes_on_the_results": {"notes": ["Without the coupling, the valence edge at the zone-boundary point k = (0, 0, 0.5) has three levels within 553 meV. With it, the second pair of levels there lies 326 meV lower than the first, and the third 671 meV lower. The closest fit to one threefold level has a split-off energy of 326 meV. That doesn't count as a value, since levels so far apart may be unrelated, and fit by chance.", "Without the coupling, the conduction edge isn't a threefold level that lies clear of the other bands, so it gets no split-off energy.", "The remaining notes are on the crystal's structure and ground state.", "Another structure of this formula, one from Alexandria in space group I4/mmm, lies 30 meV per atom below the crystal."]}, "run_times": {"this_property": ["r²SCAN+SOC single point with band energies (7 atoms, 72 k-points, with a search for the band edges over many further k-points): 8 s on 16 vCPUs (AMD EPYC)."]}}